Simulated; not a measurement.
{"formula": "K2TaBr6", "space_group": "P2_1/c", "property": "effective masses", "method": {"name": "r²SCAN+rVV10 without spin–orbit coupling or phonons, as the bare bands' conductivity masses, averaged over each edge's carriers at 300 K", "program": "The DFT code and BoltzTraP2 26.3.1"}, "notes": ["A carrier's mass is the harmonic mean over directions.", "The distance to the next band is the least at one k-point, among the states within 0.1 eV of the edge.", "A density-of-states mass is that of one band with both spins which would hold as many carriers.", "Spin–orbit coupling on its heavy atoms can change the masses markedly.", "Spin–orbit coupling splits a degenerate valence top, and can make the holes' density-of-states mass lighter.", "The moments are held in their order, which a real crystal may have lost at 300 K. Another order, even of nearly the same energy, can halve or double a heavy mass.", "Coordinates of k are in the reciprocal axes of the conventional cell.", "The remaining notes are on the crystal's structure and ground state.", "Without a U, the gap in r²SCAN+rVV10 of a compound with moments on an open d shell can be several times too narrow.", "The magnetic orders were compared without spin–orbit coupling, which is strong on Ta, and can change which is lowest.", "r²SCAN+rVV10 can choose the wrong magnetic order, or give one to a crystal that really has none."], "caution": "Some of these results are doubtful; see the notes after them.", "structure": {"cell": {"a": 7.334, "b": 7.514, "c": 12.554, "beta": 125.78}, "sites": [["K", "4e", 0.2659, 0.0649, 0.749], ["Ta", "2a", 0, 0, 0], ["Br", "4e", 0.1791, -0.0002, 0.2461], ["Br", "4e", 0.2301, 0.7184, 0.0323], ["Br", "4e", 0.3194, 0.1967, 0.0357]], "relaxed_in": "r²SCAN+rVV10", "starting_structure": "a calculated one from the Open Quantum Materials Database"}, "values": {"electron_mass_mₑ": 3.5, "electron_masses_by_direction_mₑ": {"normal to the ab plane": 3.0, "along b": 3.5, "along a": 4.4}, "electron_density_of_states_mass_mₑ": 2.7, "effective_density_of_conduction_states_at_300_K_per_cm3": 1.1e+20, "conduction_bottom_at": "Γ", "distance_to_the_next_conduction_band_of_its_spin_eV": 0.0, "distance_to_the_conduction_bottom_of_the_other_spin_eV": 0.42, "hole_mass_mₑ": 3.3, "hole_masses_by_direction_mₑ": {"at 5° from the normal to the bc plane": 2.8, "along b": 3.0, "at 5° from c": 4.8}, "hole_density_of_states_mass_mₑ": 2.6, "effective_density_of_valence_states_at_300_K_per_cm3": 1.1e+20, "valence_top_at": "zone-boundary point k = (0.5, 0.5, −1)", "distance_to_the_next_valence_band_of_its_spin_eV": 0.0, "distance_to_the_valence_top_of_the_other_spin_eV": 2.42}, "ground_state": {"method": "r²SCAN+rVV10", "program": "dft", "energy_above_hull_meV_per_atom": 2, "magnetic_order": "ferromagnetic"}, "notes_on_the_results": {"notes": ["Two bands of one spin meet at the valence top, to within 5 meV.", "The gap of these bands, 0.33 eV, is well under HSE06's, 1.21, so their edges may be other states than the real ones, or have other shapes."], "on_the_method": {"known_error": "We have no test on magnets or on bands as narrow as its electrons' and holes', whose masses depend strongly on the functional, and whose real carriers often hop as small polarons."}}, "run_times": {"this_property": ["r²SCAN+rVV10 single point with band energies, 7 runs (18 atoms, 128 k-points, spin-polarised): from 28 s (bands at 1 k-point) to 98 s (bands at 320 k-points) on 16 vCPUs, summing to 7.3 min.", "BoltzTraP2, band interpolation and Boltzmann transport (18 atoms, 8 bands, 492 irreducible k-points): 14 s on 4 vCPUs (AMD EPYC).", "Together these used 2.0 vCPU-hours."]}}